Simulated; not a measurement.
{"formula": "Li2IrPtCd2In2", "space_group": "P-4m2", "property": "Bader charges", "method": {"name": "r²SCAN, with Bader's analysis of the density", "program": "our DFT code", "known_error": "In our tests on over 100 crystals, our DFT code's and VASP's mean charges of an element differed by 0.01 e in the median, and by about 0.3 e at most, in perchlorates, where our DFT code's match a calculation with all the electrons."}, "notes": ["A Bader charge is not an oxidation state: in a salt it's usually smaller, and in an alloy it also counts how the atoms share the space.", "Our own script averages the atoms' charges, and gives any maximum of the density on a bond between two like atoms of a non-metal or metalloid to those atoms.", "Electrons between the atoms, as in an electride, count as an atom's unless the density has a maximum there.", "The values leave out spin–orbit coupling."], "structure": {"cell": {"a": 4.573, "c": 6.52}, "sites": [["Li", "1a", 0, 0, 0], ["Li", "1c", 0.5, 0.5, 0.5], ["Ir", "1b", 0.5, 0.5, 0], ["Pt", "1d", 0, 0, 0.5], ["Cd", "2g", 0, 0.5, 0.2488], ["In", "2g", 0, 0.5, 0.7557]], "relaxed_in": "r²SCAN", "starting_structure": "a calculated one from the Open Quantum Materials Database"}, "values": {"mean_charges_e": {"Li": 0.86, "Ir": -1.38, "Pt": -1.33, "Cd": 0.16, "In": 0.34}, "mean_basin_volumes_Å3": {"Li": 3.5, "Ir": 25.3, "Pt": 25.4, "Cd": 19.2, "In": 20.1}}, "ground_state": {"method": "r²SCAN", "program": "our DFT code", "energy_above_hull_meV_per_atom": 7, "magnetic_order": "none"}, "run_times": {"this_property": ["Our DFT code, r²SCAN single point with Bader charges (8 atoms, 640 k-points): 46 s on 4 vCPUs (Intel Xeon)."]}}